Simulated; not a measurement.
{"formula": "Cs2AgBiBr6", "space_group": "Fm-3m", "property": "relaxed structure and ground state", "method": {"name": "RPBE", "program": "dft", "in_general": "The crystal is relaxed with density functional theory in a plane-wave PAW code, using RPBE, a GGA functional, with spin. DFT starts from a learned potential's guess (PET-MAD or PET-OMat) where that lies near the starting structure, and from the starting structure too where the guess goes far. A few collinear magnetic orders are tried wherever a moment survives, and the relaxation keeps the starting symmetry unless such an order lowers it. All this is at 0 K, for perfectly ordered crystals, without zero-point energy, spin–orbit coupling, a Hubbard U or long-range dispersion forces.", "caveats": ["Spin–orbit coupling, which is left out, may narrow or close this gap. In our tests on 266 insulators with bismuth, pooled over methods from PBE and r²SCAN to hybrids and G₀W₀, it took 0.45 eV off the gap in the median, and up to 1.7."]}, "values": {"volume_Å3_per_atom": 41.12, "density_g_per_cm3": 4.29, "formation_energy_eV_per_atom": -1.134, "band_gap_eV": 1.57, "least_direct_gap_eV": 2.35, "magnetic_order": "none"}, "structure": {"cell": {"a": 11.805}, "sites": [["Cs", "8c", 0.25, 0.25, 0.25], ["Ag", "4a", 0, 0, 0], ["Bi", "4b", 0.5, 0.5, 0.5], ["Br", "24e", 0.2525, 0, 0]], "relaxed_in": "RPBE", "starting_structure": "a calculated one from the Materials Project", "before_relaxation": {"space_group": "Fm-3m", "cell": {"a": 11.488}, "sites": [["Cs", "8c", 0.25, 0.25, 0.25], ["Ag", "4a", 0, 0, 0], ["Bi", "4b", 0.5, 0.5, 0.5], ["Br", "24e", 0.2492, 0, 0]]}}, "notes_on_the_results": {"notes": ["Relaxed Cs₂AgBiBr₆: space group Fm-3m, 10 atoms in the primitive cell, 41.12 Å³ per atom, 4.29 g/cm³", "Neighbours: Cs has 12 Br at 4.17 Å [CsBr₁₂ cuboctahedron]. Ag has 6 Br at 2.98 Å [AgBr₆ octahedron]. Bi has 6 Br at 2.92 Å [BiBr₆ octahedron]. Br has 1 Bi at 2.92 Å, 1 Ag at 2.98 Å (Bi–Br–Ag 180°) and 4 Cs at 4.17 Å.", "Formation energy: −1.134 eV per atom, from bcc Cs (space group Im-3m), fcc Ag (space group Fm-3m), rhombohedral Bi (space group R-3m) and solid Br₂ (space group Cmce).", "Magnetism: no moments survive from a start with parallel spins.", "Band gap (RPBE): 1.57 eV, indirect, from X to L. The least direct gap is 2.35 eV, at a point near k = (0.66, 0.51, 0.32). Spin–orbit coupling, which is left out, may narrow or close this gap. In our tests on 266 insulators with bismuth, pooled over methods from PBE and r²SCAN to hybrids and G₀W₀, it took 0.45 eV off the gap in the median, and up to 1.7. Here k is in the reciprocal axes of the conventional cell."]}, "run_times": {"this_calculation": ["RPBE single point (10 atoms, 3×3×3 k-mesh, spin-polarised): 7 s on 4 vCPUs (Intel Xeon).", "RPBE relaxation, 2 runs (10 atoms): 26 s (3×3×3 k-mesh, 8 steps) and 27 s (5×5×5 k-mesh, 2 steps) on 4 vCPUs (Intel Xeon).", "RPBE single point with band energies, 4 runs (10 atoms, 3×3×3 k-mesh): from 15 s (bands at 22 k-points) to 20 s (bands at 41 k-points) on 4 vCPUs (Intel Xeon), summing to 69 s.", "Together these used 8.6 vCPU-minutes."]}}